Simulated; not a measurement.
{"formula": "Ca2Co3Ir2B4", "space_group": "Fmmm", "property": "Mössbauer parameters", "of": {"nucleus": "193Ir"}, "method": {"name": "r²SCAN", "program": "dft", "known_error": "These runs use's own PAW data, which differ from the ground state's."}, "notes": ["Spin–orbit coupling is left out, which can move the gradients at and beside Ir. In our tests it moved some heavy elements' by next to nothing, and Bi's in Bi₂Se₃ by over half.", "The line was fitted to shifts from −2.26 to +0.26 mm/s, so one outside that range may be further off.", "The remaining notes are on the crystal's structure and ground state.", "r²SCAN puts the magnetic metals Cr, Fe and Co too low in energy beside many of their compounds, so one that has been made can seem unstable, most of all where that element is among its competing phases."], "structure": {"cell": {"a": 5.324, "b": 9.308, "c": 10.786}, "sites": [["Ca", "8i", 0, 0, 0.3568], ["Co", "4a", 0, 0, 0], ["Co", "8f", 0.25, 0.25, 0.25], ["Ir", "8e", 0.25, 0.25, 0], ["B", "16m", 0, 0.1554, 0.1362]], "relaxed_in": "r²SCAN", "starting_structure": "a calculated one from the Open Quantum Materials Database"}, "values": {"sites": {"Ir": {"isomer_shift_mm_per_s": 0.34, "quadrupole_splitting_mm_per_s": 3.62, "Vzz_1e21_V_per_m2": 23.4, "asymmetry": 0.17, "Vzz_axis": "at 81° to its shortest bond (to B)"}}}, "ground_state": {"method": "r²SCAN", "program": "dft", "energy_above_hull_meV_per_atom": 90, "magnetic_order": "none", "kind_of_order_is_decided_in_this_method": false}, "notes_on_the_results": {"notes": ["The parameters are for atoms at rest. Velocities are for the γ ray of 73 keV. The splitting has the sign of eQVzz, for the ground level's tabulated quadrupole moment Q of +751 mb (Stone, IAEA, INDC(NDS)-0833, 2021).", "By Löwdin's projections in the DFT code, Ir's d orbitals hold 7.89 electrons, and dxy + dx²−y² − (dxz + dyz)/2 − dz² is −0.36, with z along the axis of Vzz. These counts move charge from anions to cations, so they compare only between sites with like neighbours, and to about 0.03 electron. A positive imbalance makes Vzz more positive, but uneven p orbitals, which aren't counted, often outweigh it.", "The isomer shift is against Ir metal, from the density at the nucleus by a straight line that is fitted to the measured shifts of 7 sites. So few sites make the known error itself unsure, and five of them are complex ions, which we calculated in salts of our own choice."]}, "run_times": {"this_property": ["r²SCAN single point with electric field gradients (11 atoms, 1,372 k-points): 48 s on 4 vCPUs (Intel Xeon).", "r²SCAN single point with electric field gradients on a coarser k-mesh as a check (11 atoms, 675 k-points): 18 s on 4 vCPUs (Intel Xeon).", "r²SCAN single point (11 atoms, 675 k-points): 35 s on 4 vCPUs (AMD EPYC).", "Together these used 6.7 vCPU-minutes."]}}